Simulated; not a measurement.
{"formula": "KInTe2", "space_group": "I4/mcm", "property": "lattice thermal conductivity", "of": {"temperature_K": 300}, "method": {"name": "the phonons' Boltzmann equation with three-phonon, four-phonon and isotope scattering, and wave-like tunnelling between branches, on forces from r²SCAN+rVV10", "program": "The DFT code, phono3py 4.13 and FourPhonon 1.3, with our own scripts for the force constants", "known_error": "In our test of r²SCAN near 300 K on 44 crystals that are bonded in three dimensions, it lay typically 13% above single crystals' measured values and 50% above polycrystals', and one in ten was off by a factor of 2."}, "notes": ["The conductivity is a mean over directions, for the perfect lattice as it is at 0 K, whether or not that survives to this temperature.", "The force constants were fitted to the forces in 90 randomly displaced supercells, with Born charges found by perturbation theory with r²SCAN.", "The strongest bonds set the cubic forces' share, which says little of a loosely held atom.", "The carriers' medians are weighted by the heat that each mode carries, and that of the free path needn't be the product of the other two. These medians follow whichever modes still carry the heat, so more scattering can raise them.", "The carriers' speed along a direction is only its part that way, and the figures that name no direction are of the mean.", "Branches are counted from the lowest at each wavevector.", "The phonons' mesh has 1,458 wavevectors, and a listed mode's share of the heat is that of all its equivalent wavevectors together. The modes nearest Γ also stand for the longer waves that the mesh misses, so their shares, and those of the lowest frequencies, depend on the mesh.", "Tunnelling between branches is in the conductivity, and is left out of the shares of the heat and of the medians.", "Wavevectors q are in the reciprocal axes of the conventional cell.", "The values leave out spin–orbit coupling.", "The remaining notes are on the crystal's structure and ground state.", "The gap in r²SCAN+rVV10 is typically 20 to 30% too narrow, by our tests.", "With spin–orbit coupling a gap in r²SCAN+rVV10 is usually too narrow, so it needn't be nearer the real one than the gap without."], "values": {"conductivity_W_per_m_K": 1.8, "conductivity_by_axis_W_per_m_K": {"a": 1.1, "b": 1.1, "c": 3.1}, "isotopically_pure_conductivity_W_per_m_K": 1.8, "conductivity_in_100_nm_grains_W_per_m_K": 1.2, "conductivity_by_axis_within_one_100_nm_grain_W_per_m_K": {"a": 0.7, "b": 0.7, "c": 2.3}, "frequency_below_which_heat_is_carried_in_100_nm_grains_cm-1": {"50%": 41, "90%": 113}, "percent_of_heat_by_the_lowest_three_branches_in_100_nm_grains": 57, "lattice_thermal_diffusivity_mm2_per_s": 1.5, "isochoric_heat_capacity_MJ_per_m3_K": 1.19, "heat_carriers": {"median_free_path_nm": 22, "median_speed_km_per_s": 1.5, "median_lifetime_ps": 13, "percent_of_heat_capacity_that_carries_half_the_heat": 1.7}, "heat_carriers_along_the_best_direction": {"median_speed_km_per_s": 1.3, "median_lifetime_ps": 11, "percent_of_heat_capacity_that_carries_half_the_heat": 2.1}, "heat_carriers_along_the_worst_direction": {"median_speed_km_per_s": 1.1, "median_lifetime_ps": 25, "percent_of_heat_capacity_that_carries_half_the_heat": 0.37}, "frequency_below_which_heat_is_carried_cm-1": {"50%": 34, "90%": 96}, "percent_of_heat_by_frequency_cm-1": {"0 to 20": 32, "20 to 40": 30, "40 to 60": 16, "60 to 80": 9, "80 to 100": 4, "100 to 120": 2, "120 to 140": 1, "140 to 160": 3, "over 160": 3}, "percent_of_heat_by_branch": {"1": 17, "2": 24, "3": 27, "4": 1, "5": 7, "6": 2, "7 to 24": 21}, "modes_that_carry_the_most_heat": [{"branch": 3, "at": "q = (0, 0, 1/9)", "equivalent_wavevectors": 2, "frequency_cm-1": 18, "speed_km_per_s": 3.4, "lifetime_ps": 150, "percent_of_heat": 4.5}, {"branch": 3, "at": "q = (1/9, 0, 0)", "equivalent_wavevectors": 4, "frequency_cm-1": 12, "speed_km_per_s": 2.6, "lifetime_ps": 150, "percent_of_heat": 4.3}, {"branch": 2, "at": "q = (1/9, 1/9, 1/9)", "equivalent_wavevectors": 8, "frequency_cm-1": 15, "speed_km_per_s": 1.8, "lifetime_ps": 130, "percent_of_heat": 3.0}, {"branch": 2, "at": "q = (1/9, 0, 1/9)", "equivalent_wavevectors": 8, "frequency_cm-1": 12, "speed_km_per_s": 1.9, "lifetime_ps": 97, "percent_of_heat": 2.7}, {"branch": 3, "at": "q = (1/9, 0, 1/9)", "equivalent_wavevectors": 8, "frequency_cm-1": 20, "speed_km_per_s": 3.1, "lifetime_ps": 32, "percent_of_heat": 2.5}, {"branch": 3, "at": "q = (1/9, 0, 2/9)", "equivalent_wavevectors": 8, "frequency_cm-1": 35, "speed_km_per_s": 3.0, "lifetime_ps": 29, "percent_of_heat": 1.6}, {"branch": 2, "at": "q = (1/9, 0, 0)", "equivalent_wavevectors": 4, "frequency_cm-1": 7, "speed_km_per_s": 1.6, "lifetime_ps": 130, "percent_of_heat": 1.4}, {"branch": 2, "at": "q = (2/9, 1/9, 1/9)", "equivalent_wavevectors": 16, "frequency_cm-1": 20, "speed_km_per_s": 1.8, "lifetime_ps": 37, "percent_of_heat": 1.4}], "heat_capacity_weighted_anharmonic_linewidth_percent_of_frequency": 2.4, "cubic_forces_at_classical_thermal_displacements_percent_of_harmonic": 23, "four_phonon_percent_of_heat_carrying_phonons_scattering": 13, "tunnelling_percent_of_conductivity": 3}, "structure": {"cell": {"a": 8.603, "c": 7.329}, "sites": [["K", "4a", 0, 0, 0.25], ["In", "4b", 0, 0.5, 0.25], ["Te", "8h", 0.1769, 0.6769, 0]], "relaxed_in": "r²SCAN+rVV10", "starting_structure": "a measured one from the Crystallography Open Database"}, "ground_state": {"method": "r²SCAN+rVV10", "program": "dft", "energy_above_hull_meV_per_atom": 0, "magnetic_order": "none"}, "notes_on_the_results": {"notes": ["The conductivity would be 17% higher without four-phonon scattering, and 1% lower in the relaxation-time approximation.", "Our own correction for the longest sound waves, which phono3py's mesh samples poorly, gives 10% of the conductivity.", "The grains' walls are taken to scatter every phonon. The conductivity in grains includes 0.06 W/(m K) of tunnelling, which was calculated again with the walls' scattering added to the modes' widths. The values by axis within one grain include tunnelling.", "Tunnelling isn't calculated again for the mean values without four-phonon scattering and with one isotope of each element, but is held at 0.06 W/(m K).", "By the fitted force constants, the lowest optical mode at Γ is 52 cm⁻¹, with 49% of its kinetic energy on Te and 46% on In; and the lowest mode of the waves that double the cell, at q = (1/2, 1/2, 0), is 31 cm⁻¹, moving the atoms mostly along c, with 64% of its kinetic energy on Te and 34% on In. Under 40 cm⁻¹ the fit can be off by tens of cm⁻¹, and can hide a weak instability. A mode can be low because its atoms are heavy, so these shares needn't show which atom is held most loosely.", "A separate calculation of its harmonic spectrum, by frozen waves, found no imaginary mode at its own wavevectors."]}, "run_times": {"this_property": ["Drawing of randomly displaced supercells: 1 s on 4 vCPUs (Intel Xeon).", "r²SCAN+rVV10 single point, 55 runs: from 14 s (24 atoms, 12 k-points) to 91 s (40 atoms, 9 k-points) on 4 vCPUs, summing to 31 min.", "r²SCAN+rVV10 single point, 39 runs: from 5 s (32 atoms, 6 k-points) to 36 s (24 atoms, 16 k-points) on 16 vCPUs, summing to 7.8 min.", "r²SCAN DFPT permittivity and Born charges with their ground state (8 atoms, 4×4×4 k-mesh, further k-points of its own for the field's response): 21 s on 16 vCPUs (AMD EPYC).", "phono3py and FourPhonon, phonon Boltzmann transport with three-phonon scattering and randomly sampled four-phonon processes, after a fit of force constants to given forces (8 atoms, 1,458 three-phonon q-points): 4.1 min on 16 vCPUs (Intel Xeon).", "Together these used 5.3 vCPU-hours."]}}